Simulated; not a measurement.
{"formula": "UCr2Al20", "space_group": "Fd-3m", "property": "Bader charges", "method": {"name": "r²SCAN, with Bader's analysis of the density", "program": "our DFT code", "known_error": "In our tests on over 100 crystals, our DFT code's and VASP's mean charges of an element differed by 0.01 e in the median, and by about 0.3 e at most, in perchlorates, where our DFT code's match a calculation with all the electrons."}, "notes": ["Sites are numbered by element in the order of the structure's list, and are given only where an element's atoms differ by 0.05 e or more.", "A Bader charge is not an oxidation state: in a salt it's usually smaller, and in an alloy it also counts how the atoms share the space.", "Our own script averages the atoms' charges, and gives any maximum of the density on a bond between two like atoms of a non-metal or metalloid to those atoms.", "Electrons between the atoms, as in an electride, count as an atom's unless the density has a maximum there.", "The values leave out spin–orbit coupling.", "The remaining notes are on the crystal's structure and ground state.", "A partly filled 5f shell has several states in r²SCAN, and a calculation can end in one that is up to 0.1 eV per atom above the lowest, with another gap and another ranking of the magnetic orders. In our tests, r²SCAN's volumes for metals with moments on uranium ran from 4% too small to 7% too large.", "DFT can miss strong correlation in the 5f bands of uranium, so the real states at the Fermi level may be quite different.", "r²SCAN can give a metal moments that are too large, or that the real one lacks, and can choose the wrong order."], "caution": "The crystal's structure or ground state is in some doubt; see the notes after the results.", "values": {"mean_charges_e": {"U": 0.88, "Cr": -1.63, "Al": 0.12}, "charges_of_unlike_sites_e": {"Al1": 0.12, "Al2": 0.21, "Al3": 0.08}, "mean_basin_volumes_Å3": {"U": 22.5, "Cr": 19.2, "Al": 15.3}}, "structure": {"origin_choice": 2, "cell": {"a": 14.32}, "sites": [["U", "8a", 0.125, 0.125, 0.125], ["Cr", "16d", 0.5, 0.5, 0.5], ["Al", "16c", 0, 0, 0], ["Al", "48f", 0.4889, 0.125, 0.125], ["Al", "96g", 0.0589, 0.0589, 0.3254]], "relaxed_in": "r²SCAN", "starting_structure": "a calculated one from the Materials Project"}, "ground_state": {"method": "r²SCAN", "program": "our DFT code", "energy_above_hull_meV_per_atom": 0, "magnetic_order": "ferromagnetic"}, "notes_on_the_results": {"notes": ["The remaining notes are on the crystal's structure and ground state.", "Learned potentials relaxed some other structures of this formula and put them higher, and DFT didn't calculate them, so one may still be lower.", "The ground state's moments on uranium are the spins alone, without the orbital moments that spin–orbit coupling brings. The real moments on uranium, and their order, may be quite different, and in many such metals they vanish."]}, "run_times": {"this_property": ["Our DFT code, r²SCAN single point with Bader charges (46 atoms, 5×5×5 k-mesh, spin-polarised): 3.5 min on 16 vCPUs (AMD EPYC)."]}}